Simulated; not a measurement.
{"series": "A free film of a compound in the phase polar orthorhombic (Pca2₁) with (010) faces, 3 layers of cations thick, at its crystal's own lattice, bare", "what_changes": "the compound", "about": "These values are gathered from the members' own records, and the series may have further members that aren't given here. A pair of members is compared in the methods that have both. The methods disagree on it if two put it in opposite orders, each by more than any stated margin, and it's otherwise too close to tell if one is within that margin. Signs are counted likewise. A percentage is null where the mean size is within the margin. Agreement between methods doesn't show that they're right.", "quantities": [{"quantity": "the mean surface energy of its two faces, in J/m²", "methods_and_checks": ["Single points, in VASP unless another code is named, on r²SCAN+rVV10 structures that the learned potential PET-MAD searched, at 0 K with static nuclei. One-shot HSE06 is HSE06's energy and levels on r²SCAN+rVV10's orbitals, without self-consistency. r²SCAN+rVV10's bare surface energies, as means over Wulff shapes, against 17 measured on oxides, nearly all by calorimetry on powders: 28% off on average (our mark is 25%), and 7 are too large in size; the changes between them are 79% off (mark 50%), and 37 of 49 go the right way. This missed our marks. The measurements disagree too: monoclinic ZrO2 has 3.45 J/m² by its heat of solution (Radha et al., 2009), and 1.93 by that of adsorbing water (Drazin and Castro, 2015). r²SCAN+rVV10's shifts of the outer atoms, against 18 from diffraction on TiO2, Al2O3, MgO and ZnO: 64% off on average (our mark is 40%), and 12 are too large in size; 16 of 18 have the right sign. This missed our marks. A search with twice the effort, from another seed, found a lower form, by over 0.02 J/m², in 0 of 40 bare films that keep their phase. The largest gain was 0.00 J/m², or 0% of their mean surface energy. The records give the forms so found, but a film with no such start may have missed as much."], "members": [{"member": "HfO2", "note": "A film that we count as having left this phase is 0.81 J/m² lower in r²SCAN+rVV10. Any faces with which it leaves its phase are passed over, so its faces needn't be those that it has at other thicknesses. Its cut leaves two unlike faces.", "r²SCAN+rVV10": 2.65, "r²SCAN": 2.389, "PBEsol": 2.225, "LDA": 2.471, "one-shot HSE06": 2.223, "HSE06": 2.214}, {"member": "ZrO2", "note": "A film that we count as having left this phase is 0.71 J/m² lower in r²SCAN+rVV10. Any faces with which it leaves its phase are passed over, so its faces needn't be those that it has at other thicknesses. Its cut leaves two unlike faces.", "r²SCAN+rVV10": 2.376, "r²SCAN": 2.136, "PBEsol": 1.988, "LDA": 2.239, "one-shot HSE06": 2.01, "HSE06": 2.007}, {"member": "Hf0.5Zr0.5O2", "note": "A film that we count as having left this phase is 0.71 J/m² lower in r²SCAN+rVV10. Any faces with which it leaves its phase are passed over, so its faces needn't be those that it has at other thicknesses. Its cut leaves two unlike faces.", "r²SCAN+rVV10": 2.474, "r²SCAN": 2.224, "PBEsol": 2.078, "LDA": 2.33, "one-shot HSE06": 2.086, "HSE06": 2.081}], "agreement": {"margin": 0.02, "all methods": {"on_each_member's_sign": {"agree": 3, "disagree": 0}, "on_each_pair's_order": {"agree": 3, "disagree": 0}}, "r²SCAN against r²SCAN+rVV10": {"on_each_member's_sign": {"agree": 3, "disagree": 0}, "on_each_pair's_order": {"agree": 3, "disagree": 0}, "mean_difference": -0.25, "mean_absolute_difference_as_percent_of_the_mean_size": 10.0, "mean_absolute_difference_in_changes_between_members_as_percent_of_their_mean_size": 7.7}, "PBEsol against r²SCAN+rVV10": {"on_each_member's_sign": {"agree": 3, "disagree": 0}, "on_each_pair's_order": {"agree": 3, "disagree": 0}, "mean_difference": -0.403, "mean_absolute_difference_as_percent_of_the_mean_size": 16.1, "mean_absolute_difference_in_changes_between_members_as_percent_of_their_mean_size": 13.5}, "LDA against r²SCAN+rVV10": {"on_each_member's_sign": {"agree": 3, "disagree": 0}, "on_each_pair's_order": {"agree": 3, "disagree": 0}, "mean_difference": -0.153, "mean_absolute_difference_as_percent_of_the_mean_size": 6.1, "mean_absolute_difference_in_changes_between_members_as_percent_of_their_mean_size": 15.3}, "one-shot HSE06 against r²SCAN+rVV10": {"on_each_member's_sign": {"agree": 3, "disagree": 0}, "on_each_pair's_order": {"agree": 3, "disagree": 0}, "mean_difference": -0.394, "mean_absolute_difference_as_percent_of_the_mean_size": 15.7, "mean_absolute_difference_in_changes_between_members_as_percent_of_their_mean_size": 22.3}, "HSE06 against r²SCAN+rVV10": {"on_each_member's_sign": {"agree": 3, "disagree": 0}, "on_each_pair's_order": {"agree": 3, "disagree": 0}, "mean_difference": -0.399, "mean_absolute_difference_as_percent_of_the_mean_size": 16.0, "mean_absolute_difference_in_changes_between_members_as_percent_of_their_mean_size": 24.5}}}, {"quantity": "the film's energy over the compound's usual crystal, in meV per cation", "methods_and_checks": ["Single points, in VASP unless another code is named, on r²SCAN+rVV10 structures that the learned potential PET-MAD searched, at 0 K with static nuclei. One-shot HSE06 is HSE06's energy and levels on r²SCAN+rVV10's orbitals, without self-consistency. r²SCAN+rVV10's bare surface energies, as means over Wulff shapes, against 17 measured on oxides, nearly all by calorimetry on powders: 28% off on average (our mark is 25%), and 7 are too large in size; the changes between them are 79% off (mark 50%), and 37 of 49 go the right way. This missed our marks. The measurements disagree too: monoclinic ZrO2 has 3.45 J/m² by its heat of solution (Radha et al., 2009), and 1.93 by that of adsorbing water (Drazin and Castro, 2015). r²SCAN+rVV10's shifts of the outer atoms, against 18 from diffraction on TiO2, Al2O3, MgO and ZnO: 64% off on average (our mark is 40%), and 12 are too large in size; 16 of 18 have the right sign. This missed our marks. A search with twice the effort, from another seed, found a lower form, by over 0.02 J/m², in 0 of 40 bare films that keep their phase. The largest gain was 0.00 J/m², or 0% of their mean surface energy. The records give the forms so found, but a film with no such start may have missed as much."], "members": [{"member": "HfO2", "note": "A film that we count as having left this phase is 0.81 J/m² lower in r²SCAN+rVV10. Any faces with which it leaves its phase are passed over, so its faces needn't be those that it has at other thicknesses. Its cut leaves two unlike faces.", "r²SCAN+rVV10": 1496.1, "r²SCAN": 1370.2, "PBEsol": 1278.3, "LDA": 1401.7, "one-shot HSE06": 1289.0, "HSE06": 1284.7}, {"member": "ZrO2", "note": "A film that we count as having left this phase is 0.71 J/m² lower in r²SCAN+rVV10. Any faces with which it leaves its phase are passed over, so its faces needn't be those that it has at other thicknesses. Its cut leaves two unlike faces.", "r²SCAN+rVV10": 1360.3, "r²SCAN": 1241.7, "PBEsol": 1161.2, "LDA": 1289.2, "one-shot HSE06": 1183.8, "HSE06": 1182.5}, {"member": "Hf0.5Zr0.5O2", "note": "A film that we count as having left this phase is 0.71 J/m² lower in r²SCAN+rVV10. Any faces with which it leaves its phase are passed over, so its faces needn't be those that it has at other thicknesses. Its cut leaves two unlike faces.", "r²SCAN+rVV10": 1406.1, "r²SCAN": 1283.6, "PBEsol": 1203.8, "LDA": 1331.0, "one-shot HSE06": 1219.0, "HSE06": 1216.6}], "agreement": {"margin": 3.0, "all methods": {"on_each_member's_sign": {"agree": 3, "disagree": 0}, "on_each_pair's_order": {"agree": 3, "disagree": 0}}, "r²SCAN against r²SCAN+rVV10": {"on_each_member's_sign": {"agree": 3, "disagree": 0}, "on_each_pair's_order": {"agree": 3, "disagree": 0}, "mean_difference": -122.0, "mean_absolute_difference_as_percent_of_the_mean_size": 8.6, "mean_absolute_difference_in_changes_between_members_as_percent_of_their_mean_size": 5.4}, "PBEsol against r²SCAN+rVV10": {"on_each_member's_sign": {"agree": 3, "disagree": 0}, "on_each_pair's_order": {"agree": 3, "disagree": 0}, "mean_difference": -206.0, "mean_absolute_difference_as_percent_of_the_mean_size": 14.5, "mean_absolute_difference_in_changes_between_members_as_percent_of_their_mean_size": 13.8}, "LDA against r²SCAN+rVV10": {"on_each_member's_sign": {"agree": 3, "disagree": 0}, "on_each_pair's_order": {"agree": 3, "disagree": 0}, "mean_difference": -80.2, "mean_absolute_difference_as_percent_of_the_mean_size": 5.6, "mean_absolute_difference_in_changes_between_members_as_percent_of_their_mean_size": 17.2}, "one-shot HSE06 against r²SCAN+rVV10": {"on_each_member's_sign": {"agree": 3, "disagree": 0}, "on_each_pair's_order": {"agree": 3, "disagree": 0}, "mean_difference": -190.0, "mean_absolute_difference_as_percent_of_the_mean_size": 13.4, "mean_absolute_difference_in_changes_between_members_as_percent_of_their_mean_size": 22.5}, "HSE06 against r²SCAN+rVV10": {"on_each_member's_sign": {"agree": 3, "disagree": 0}, "on_each_pair's_order": {"agree": 3, "disagree": 0}, "mean_difference": -193.0, "mean_absolute_difference_as_percent_of_the_mean_size": 13.6, "mean_absolute_difference_in_changes_between_members_as_percent_of_their_mean_size": 24.7}}}, {"quantity": "the film's gap, in eV", "methods_and_checks": ["Single points, in VASP unless another code is named, on r²SCAN+rVV10 structures that the learned potential PET-MAD searched, at 0 K with static nuclei. One-shot HSE06 is HSE06's energy and levels on r²SCAN+rVV10's orbitals, without self-consistency. The crystals' ionisation energies in HSE06, one-shot or self-consistent, against 9 from photoemission on oxides and GaN: 7% off on average (our mark is 10%), and 3 are too large in size; the changes between them are 71% off (mark 50%), and 24 of 27 go the right way. This missed our marks. A search with twice the effort, from another seed, found a lower form, by over 0.02 J/m², in 0 of 40 bare films that keep their phase. The largest gain was 0.00 J/m², or 0% of their mean surface energy. The records give the forms so found, but a film with no such start may have missed as much. One-shot gaps are wider than self-consistent ones by 10% in TiO2, 32% in CeO2, and within 5% of them in our other compounds that had both."], "members": [{"member": "HfO2", "note": "A film that we count as having left this phase is 0.81 J/m² lower in r²SCAN+rVV10. Any faces with which it leaves its phase are passed over, so its faces needn't be those that it has at other thicknesses. Its cut leaves two unlike faces.", "r²SCAN+rVV10": 3.83, "one-shot HSE06": 4.92, "HSE06": 4.82}, {"member": "ZrO2", "note": "A film that we count as having left this phase is 0.71 J/m² lower in r²SCAN+rVV10. Any faces with which it leaves its phase are passed over, so its faces needn't be those that it has at other thicknesses. Its cut leaves two unlike faces.", "r²SCAN+rVV10": 3.76, "one-shot HSE06": 4.92, "HSE06": 4.8}, {"member": "Hf0.5Zr0.5O2", "note": "A film that we count as having left this phase is 0.71 J/m² lower in r²SCAN+rVV10. Any faces with which it leaves its phase are passed over, so its faces needn't be those that it has at other thicknesses. Its cut leaves two unlike faces.", "r²SCAN+rVV10": 3.91, "one-shot HSE06": 5.09, "HSE06": 4.97}], "agreement": {"margin": 0.05, "all methods": {"on_each_member's_sign": {"agree": 3, "disagree": 0}, "on_each_pair's_order": {"agree": 2, "disagree": 0, "too_close_to_tell": 1}}, "one-shot HSE06 against r²SCAN+rVV10": {"on_each_member's_sign": {"agree": 3, "disagree": 0}, "on_each_pair's_order": {"agree": 2, "disagree": 0, "too_close_to_tell": 1}, "mean_difference": 1.14, "mean_absolute_difference_as_percent_of_the_mean_size": 29.8, "mean_absolute_difference_in_changes_between_members_as_percent_of_their_mean_size": 60.0}, "HSE06 against r²SCAN+rVV10": {"on_each_member's_sign": {"agree": 3, "disagree": 0}, "on_each_pair's_order": {"agree": 2, "disagree": 0, "too_close_to_tell": 1}, "mean_difference": 1.03, "mean_absolute_difference_as_percent_of_the_mean_size": 26.9, "mean_absolute_difference_in_changes_between_members_as_percent_of_their_mean_size": 46.7}}}, {"quantity": "the crystal's ionisation energy through the film's faces, as their mean, in eV", "methods_and_checks": ["Single points, in VASP unless another code is named, on r²SCAN+rVV10 structures that the learned potential PET-MAD searched, at 0 K with static nuclei. One-shot HSE06 is HSE06's energy and levels on r²SCAN+rVV10's orbitals, without self-consistency. The crystals' ionisation energies in HSE06, one-shot or self-consistent, against 9 from photoemission on oxides and GaN: 7% off on average (our mark is 10%), and 3 are too large in size; the changes between them are 71% off (mark 50%), and 24 of 27 go the right way. This missed our marks. A search with twice the effort, from another seed, found a lower form, by over 0.02 J/m², in 0 of 40 bare films that keep their phase. The largest gain was 0.00 J/m², or 0% of their mean surface energy. The records give the forms so found, but a film with no such start may have missed as much. One-shot gaps are wider than self-consistent ones by 10% in TiO2, 32% in CeO2, and within 5% of them in our other compounds that had both."], "members": [{"member": "HfO2", "note": "A film that we count as having left this phase is 0.81 J/m² lower in r²SCAN+rVV10. Any faces with which it leaves its phase are passed over, so its faces needn't be those that it has at other thicknesses. Its cut leaves two unlike faces.", "r²SCAN+rVV10": 7.85, "one-shot HSE06": 8.6, "HSE06": 8.6}, {"member": "ZrO2", "note": "A film that we count as having left this phase is 0.71 J/m² lower in r²SCAN+rVV10. Any faces with which it leaves its phase are passed over, so its faces needn't be those that it has at other thicknesses. Its cut leaves two unlike faces.", "r²SCAN+rVV10": 7.63, "one-shot HSE06": 8.38, "HSE06": 8.4}, {"member": "Hf0.5Zr0.5O2", "note": "A film that we count as having left this phase is 0.71 J/m² lower in r²SCAN+rVV10. Any faces with which it leaves its phase are passed over, so its faces needn't be those that it has at other thicknesses. Its cut leaves two unlike faces.", "r²SCAN+rVV10": 7.71, "one-shot HSE06": 8.47, "HSE06": 8.48}], "agreement": {"margin": 0.05, "all methods": {"on_each_member's_sign": {"agree": 3, "disagree": 0}, "on_each_pair's_order": {"agree": 3, "disagree": 0}}, "one-shot HSE06 against r²SCAN+rVV10": {"on_each_member's_sign": {"agree": 3, "disagree": 0}, "on_each_pair's_order": {"agree": 3, "disagree": 0}, "mean_difference": 0.753, "mean_absolute_difference_as_percent_of_the_mean_size": 9.7, "mean_absolute_difference_in_changes_between_members_as_percent_of_their_mean_size": 4.5}, "HSE06 against r²SCAN+rVV10": {"on_each_member's_sign": {"agree": 3, "disagree": 0}, "on_each_pair's_order": {"agree": 3, "disagree": 0}, "mean_difference": 0.763, "mean_absolute_difference_as_percent_of_the_mean_size": 9.9, "mean_absolute_difference_in_changes_between_members_as_percent_of_their_mean_size": 9.1}}}, {"quantity": "the mean surface stress, in N/m", "methods_and_checks": ["Single points, in VASP unless another code is named, on r²SCAN+rVV10 structures that the learned potential PET-MAD searched, at 0 K with static nuclei. One-shot HSE06 is HSE06's energy and levels on r²SCAN+rVV10's orbitals, without self-consistency. It hasn't been checked against measurements. A search with twice the effort, from another seed, found a lower form, by over 0.02 J/m², in 0 of 40 bare films that keep their phase. The largest gain was 0.00 J/m², or 0% of their mean surface energy. The records give the forms so found, but a film with no such start may have missed as much."], "members": [{"member": "HfO2", "note": "A film that we count as having left this phase is 0.81 J/m² lower in r²SCAN+rVV10. Any faces with which it leaves its phase are passed over, so its faces needn't be those that it has at other thicknesses. Its cut leaves two unlike faces.", "r²SCAN+rVV10": -0.86}, {"member": "ZrO2", "note": "A film that we count as having left this phase is 0.71 J/m² lower in r²SCAN+rVV10. Any faces with which it leaves its phase are passed over, so its faces needn't be those that it has at other thicknesses. Its cut leaves two unlike faces.", "r²SCAN+rVV10": -0.78}, {"member": "Hf0.5Zr0.5O2", "note": "A film that we count as having left this phase is 0.71 J/m² lower in r²SCAN+rVV10. Any faces with which it leaves its phase are passed over, so its faces needn't be those that it has at other thicknesses. Its cut leaves two unlike faces.", "r²SCAN+rVV10": -0.78}]}, {"quantity": "the polar shift in the film's middle, as a percentage of the crystal's", "methods_and_checks": ["Single points, in VASP unless another code is named, on r²SCAN+rVV10 structures that the learned potential PET-MAD searched, at 0 K with static nuclei. One-shot HSE06 is HSE06's energy and levels on r²SCAN+rVV10's orbitals, without self-consistency. It hasn't been checked against measurements. A search with twice the effort, from another seed, found a lower form, by over 0.02 J/m², in 0 of 40 bare films that keep their phase. The largest gain was 0.00 J/m², or 0% of their mean surface energy. The records give the forms so found, but a film with no such start may have missed as much."], "members": [{"member": "HfO2", "note": "A film that we count as having left this phase is 0.81 J/m² lower in r²SCAN+rVV10. Any faces with which it leaves its phase are passed over, so its faces needn't be those that it has at other thicknesses. Its cut leaves two unlike faces.", "r²SCAN+rVV10": 101.0}, {"member": "ZrO2", "note": "A film that we count as having left this phase is 0.71 J/m² lower in r²SCAN+rVV10. Any faces with which it leaves its phase are passed over, so its faces needn't be those that it has at other thicknesses. Its cut leaves two unlike faces.", "r²SCAN+rVV10": 99.0}, {"member": "Hf0.5Zr0.5O2", "note": "A film that we count as having left this phase is 0.71 J/m² lower in r²SCAN+rVV10. Any faces with which it leaves its phase are passed over, so its faces needn't be those that it has at other thicknesses. Its cut leaves two unlike faces.", "r²SCAN+rVV10": 101.0}]}]}